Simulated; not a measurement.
{"formula": "KCuMnCl5", "space_group": "C2/c", "property": "band gap", "method": {"name": "HSE06, without phonons or spin–orbit coupling", "program": "dft", "known_error": "In our tests on 44 magnetic insulators of 3d metals, HSE06 missed the measured gap, mostly an edge of absorption, by 0.7 eV on average, and was usually too wide."}, "notes": ["The least direct gap is taken within one spin.", "HSE06's band edges were sought on its k-mesh, at points where the ground state's bands lie at or near their edges, and where its own levels pointed to a narrower gap. So a place that symmetry doesn't fix is usually taken from those bands, and is only rough.", "HSE06 can hold up moments and open a false gap in a compound that is really a metal, as many with one d electron or a mixed valence are.", "Coordinates of k are in the reciprocal axes of the conventional cell.", "The remaining notes are on the crystal's structure and ground state.", "r²SCAN binds monovalent Cu in halides too weakly against divalent Cu and the metal, by 0.3 to 0.5 eV for each Cu atom in our tests against measurement. So it makes the real CuCl, CuBr and CuI unstable, and halides with less Cu too stable.", "r²SCAN+U+rVV10 can choose the wrong magnetic order, or give one to a crystal that really has none."], "values": {"band_gap_eV": 1.13, "gap_type": "indirect", "valence_top_at": "zone-boundary point k = (0.5, 0.5, 0)", "conduction_bottom_at": "near k = (0.06, 1, −0.36)", "least_direct_gap_eV": 1.22, "least_direct_gap_at": "zone-boundary point k = (0.5, 0.5, 0)", "sizes_of_the_largest_moments_within_atomic_spheres_μB": {"Mn": 4.41, "Cu": 0.65}}, "structure": {"cell": {"a": 7.848, "b": 11.712, "c": 9.15, "beta": 110.86}, "sites": [["K", "4e", 0, 0.333, 0.25], ["Cu", "4e", 0, 0.6742, 0.25], ["Mn", "4a", 0, 0, 0], ["Cl", "4e", 0, 0.0708, 0.25], ["Cl", "8f", 0.0816, 0.2061, 0.5934], ["Cl", "8f", 0.1687, 0.4473, 0.9368]], "relaxed_in": "r²SCAN+U+rVV10 (U = 1.7 eV on Mn)", "starting_structure": "a calculated one from the Alexandria database"}, "ground_state": {"method": "r²SCAN+U+rVV10", "program": "dft", "energy_above_hull_meV_per_atom": 53, "band_gap_eV": 0.06, "magnetic_order": "ferrimagnetic"}, "notes_on_the_results": {"notes": ["Both edges belong to the majority spin.", "The remaining notes are on the crystal's structure and ground state.", "The gap depends on the magnetic order: on the k-points of the final runs in r²SCAN+U+rVV10, an order with opposed spins at +4.8 meV per Cu or Mn atom has a gap of about 0.5 eV, where the given order has none."]}, "run_times": {"this_property": ["HSE06 single point with band energies (16 atoms, 3×3×3 k-mesh, bands at 9 k-points, spin-polarised): 62 s on 16 vCPUs (AMD EPYC).", "HSE06 single point with band energies (16 atoms, 3×3×3 k-mesh, bands at 8 k-points, spin-polarised): 54 s on 16 vCPUs (AMD EPYC).", "Together these used 31 vCPU-minutes."]}}